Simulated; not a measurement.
{"formula": "C10H6AgNO2", "space_group": "P-1", "property": "spin–orbit splittings at the band edges", "method": {"name": "r²SCAN with spin–orbit coupling", "program": "dft", "known_error": "In our tests on 11 semiconductors with no atom heavier than tellurium, r²SCAN's split-off energies were typically 5% under the measured ones (in Carrier and Wei, arXiv:cond-mat/0403409), while its gaps are usually too narrow, and its spin splittings have had only one test against measurement (Sakano et al., arXiv:1205.3005)."}, "notes": ["The bands, and so the gap, were made self-consistent with spin–orbit coupling, with no atom moved.", "The crystal has an inversion, which with time reversal keeps every level twofold, so no band's spins are split.", "Coordinates of k are in the reciprocal axes of the conventional cell.", "The remaining notes are on the crystal's structure and ground state.", "r²SCAN+rVV10 puts Cu's and Ag's filled d levels too high, so such a compound's gap is typically 0.6 to 1.1 eV too narrow, and can close."], "caution": "The crystal's structure or ground state is in some doubt; see the notes after the results.", "structure": {"cell": {"a": 7.982, "b": 8.407, "c": 12.176, "alpha": 88.34, "beta": 100, "gamma": 95.98}, "sites": [["Ag", "2i", 0.1138, 0.068, 0.0966], ["Ag", "2i", 0.2891, 0.8937, 0.9668], ["C", "2i", 0.0476, 0.5616, 0.2022], ["C", "2i", 0.0296, 0.4481, 0.7051], ["C", "2i", 0.066, 0.4181, 0.1503], ["C", "2i", 0.0519, 0.7381, 0.7182], ["C", "2i", 0.0813, 0.5996, 0.6625], ["C", "2i", 0.1091, 0.7175, 0.153], ["C", "2i", 0.0974, 0.8913, 0.6758], ["C", "2i", 0.1583, 0.6195, 0.5663], ["C", "2i", 0.1688, 0.9058, 0.5807], ["C", "2i", 0.1998, 0.7695, 0.5254], ["C", "2i", 0.3263, 0.2399, 0.9132], ["C", "2i", 0.3557, 0.5394, 0.9071], ["C", "2i", 0.342, 0.2786, 0.4018], ["C", "2i", 0.3875, 0.3945, 0.862], ["C", "2i", 0.3682, 0.1414, 0.3458], ["C", "2i", 0.3935, 0.4282, 0.3643], ["C", "2i", 0.4727, 0.4027, 0.7731], ["C", "2i", 0.4502, 0.1544, 0.2549], ["C", "2i", 0.4921, 0.6933, 0.7836], ["C", "2i", 0.4756, 0.4462, 0.2702], ["O", "2i", 0.0949, 0.8439, 0.202], ["O", "2i", 0.1713, 0.7071, 0.0655], ["O", "2i", 0.224, 0.2491, 0.9798], ["O", "2i", 0.3824, 0.1142, 0.8859], ["N", "2i", 0.0193, 0.2747, 0.1875], ["N", "2i", 0.4061, 0.6826, 0.8716], ["H", "2i", 0.0493, 0.3399, 0.6647], ["H", "2i", 0.1215, 0.4225, 0.0752], ["H", "2i", 0.0732, -0.0047, 0.7192], ["H", "2i", 0.1811, 0.5135, 0.5247], ["H", "2i", 0.2022, 0.0236, 0.5476], ["H", "2i", 0.2556, 0.7835, 0.4502], ["H", "2i", 0.2864, 0.5351, 0.9763], ["H", "2i", 0.2779, 0.2659, 0.4737], ["H", "2i", 0.3217, 0.0241, 0.3736], ["H", "2i", 0.3726, 0.535, 0.4059], ["H", "2i", 0.4997, 0.2938, 0.7366], ["H", "2i", 0.476, 0.0495, 0.213]], "relaxed_in": "r²SCAN+rVV10", "starting_structure": "a measured one from the Crystallography Open Database"}, "values": {"r²SCAN_gap_without_the_coupling_eV": 1.87, "r²SCAN_gap_with_the_coupling_eV": 1.85, "valence_top_at": "zone-boundary point k = (0.5, 0, −0.5)", "conduction_bottom_at": "zone-boundary point k = (0.5, 0, −0.5)", "valence_spin_splitting_meV": 0, "valence_spin_splitting_coefficient_α_eV_Å": 0, "conduction_spin_splitting_meV": 0, "conduction_spin_splitting_coefficient_α_eV_Å": 0}, "ground_state": {"method": "r²SCAN+rVV10", "program": "dft", "energy_above_hull_meV_per_atom": 229, "magnetic_order": "none"}, "notes_on_the_results": {"notes": ["Without the coupling, neither edge is a threefold level that lies clear of the other bands, so no split-off energy is given.", "The remaining notes are on the crystal's structure and ground state.", "The crystal's relaxation moved far from the starting structure.", "Its volume ends 6% smaller than in the measured structure from which it began. The calculation leaves out thermal and zero-point expansion."]}, "run_times": {"this_property": ["r²SCAN single point, 2 runs (80 atoms): 16 s (12 k-points) and 54 s (60 k-points) on 16 vCPUs (Intel Xeon).", "r²SCAN single point with band energies, 3 runs (80 atoms, 12 k-points): from 22 s (bands at 46 k-points) to 57 s (bands at 30 k-points) on 16 vCPUs, summing to 1.9 min.", "r²SCAN+SOC single point with band energies (80 atoms, 12 k-points, with a search for the band edges over many further k-points): 62 s on 16 vCPUs (Intel Xeon).", "Together these used 66 vCPU-minutes."]}}